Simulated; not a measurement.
{"formula": "C12H12CaN2O8", "space_group": "P2_1/c", "property": "band gap under pressure", "method": {"name": "r²SCAN+rVV10, from cells of slightly less and more volume with the shape and atoms relaxed, at 0 K", "program": "dft", "known_error": "In our tests of r²SCAN on nine mostly stiff crystals without moments, the gap's dE/d ln V was on average 1.0 eV from the measured one and its dE/dP 7 meV per GPa, though a soft crystal's error per GPa can be many times that."}, "notes": ["Its molecules, chains or layers are only weakly bound to one another, so the modulus, and any slope per GPa, is rough.", "The remaining notes are on the crystal's structure and ground state.", "The gap in r²SCAN+rVV10 is typically 20 to 30% too narrow, by our tests."], "values": {"gap_slope_with_pressure_meV_per_GPa": -58.0, "gap_slope_with_log_volume_eV": 1.18, "least_direct_gap_slope_with_log_volume_eV": 1.22, "hydrostatic_bulk_modulus_GPa": 20.3}, "structure": {"cell": {"a": 7.77, "b": 9.825, "c": 8.766, "beta": 94.91}, "sites": [["Ca", "2a", 0, 0, 0], ["C", "4e", 0.0897, 0.2065, 0.3138], ["C", "4e", 0.1868, 0.5147, 0.9429], ["C", "4e", 0.1997, 0.1265, 0.4317], ["C", "4e", 0.2775, 0.5825, 0.0618], ["C", "4e", 0.3117, 0.194, 0.5384], ["C", "4e", 0.4025, 0.1232, 0.6541], ["O", "4e", 0.018, 0.1435, 0.2015], ["O", "4e", 0.0753, 0.1681, 0.8372], ["O", "4e", 0.2962, 0.5661, 0.5414], ["O", "4e", 0.4643, 0.5794, 0.2809], ["N", "4e", 0.3818, 0.5131, 0.1665], ["H", "4e", 0.1031, 0.5725, 0.8611], ["H", "4e", 0.2718, 0.6913, 0.0805], ["H", "4e", 0.3266, 0.1968, 0.0331], ["H", "4e", 0.3515, 0.5767, 0.4452], ["H", "4e", 0.38, 0.5162, 0.6113], ["H", "4e", 0.4903, 0.1707, 0.7405]], "relaxed_in": "r²SCAN+rVV10", "starting_structure": "a measured one from the Crystallography Open Database"}, "ground_state": {"method": "r²SCAN+rVV10", "program": "dft", "energy_above_hull_meV_per_atom": 266, "band_gap_eV": 3.02, "magnetic_order": "none"}, "notes_on_the_results": {"notes": ["With 2% less and more volume (steps of 0.02 in ln V), and the shape and atoms relaxed, the pressure changes by +0.43 and −0.38 GPa, which is a bulk modulus of 20.3 GPa. Each 1% of volume changes a by 0.50%, b by 0.21% and c by 0.32%, and the angles too.", "The r²SCAN+rVV10 gap changes by −24 meV when squeezed and by +23 meV when stretched, so dE/d ln V is 1.18 eV and dE/dP is −58.0 meV per GPa.", "The least direct gap changes by −25 meV when squeezed and by +24 meV when stretched, so its dE/d ln V is 1.22 eV and its dE/dP is −59.9 meV per GPa."]}, "run_times": {"this_property": ["r²SCAN+rVV10 relaxation in a fixed cell, 9 runs (70 atoms, 60 k-points): from 20 s (1 step) to 69 s (7 steps) on 16 vCPUs, summing to 6.9 min.", "r²SCAN+rVV10 single point with band energies, 3 runs (70 atoms, 16 k-points): from 21 s (bands at 61 k-points) to 53 s (bands at 55 k-points) on 16 vCPUs, summing to 96 s.", "Together these used 2.3 vCPU-hours."]}}